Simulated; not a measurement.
{"material": "amorphous Ta₅₄Y₂₉Zr₁₇ oxide", "nominal_atomic_percent": {"O": 68.0, "Ta": 17.28, "Y": 9.28, "Zr": 5.44}, "how_its_cells_were_made": "The learned potential PET-MAD-S 1.6 cooled 6 melts of about 99 atoms (starting temperature 4100 to 4400 K) at 90 to 98 K/ps, with its pressure corrected to DFT's, to 45% of their starting temperature, and then to 300 K in a few ps. VASP, in r²SCAN+rVV10 without spin, then relaxed each glass's atoms and volume at 0 K. Springs kept the hot anions from pairing. So fast a quench leaves more disorder than a real glass has, and the composition may really crystallise or unmix.", "cell": "Number 4 of 6. One cell's values scatter about the glass's.", "atoms_in_the_cell": {"O": 66, "Ta": 17, "Y": 9, "Zr": 5}, "structure": {"method": "A learned potential's quench, last relaxed in r²SCAN+rVV10 by our DFT code.", "cubic_cell_side_angstrom": 10.887, "positions_angstrom": {"O": [[6.8, 6.45, 9.28], [8.08, 4.14, 10.01], [5.78, 3.91, 0.12], [8.33, 6.28, 4.01], [3.06, 6.77, 2.04], [5.22, 5.38, 7.21], [9.81, 1.09, 9.74], [2.42, 6.66, 10.33], [7.12, 7.39, 1.08], [2.15, 0.99, 9.56], [6.92, 1.63, 0.86], [8.27, 9.16, 10.45], [2.99, 2.87, 0.45], [10.36, 7.2, 2.29], [10.71, 6.76, 5.65], [1.7, 9.45, 5.85], [9.84, 4.27, 3.07], [6.23, 2.97, 7.13], [0.86, 1.24, 6.63], [9.3, 0.7, 6.56], [7.48, 0.23, 4.21], [2.83, 0.6, 3.61], [9.55, 3.58, 7.85], [0.96, 0.83, 1.41], [3.62, 4.56, 9.58], [9.77, 9.31, 5.56], [5.15, 8.1, 7.46], [2.5, 7.49, 7.77], [5.98, 10.53, 9.16], [1.67, 2.86, 2.84], [9.22, 1.01, 1.46], [10.77, 8.34, 10.72], [0.21, 6.34, 8.53], [5.22, 6.95, 3.48], [6.17, 4.71, 4.89], [4.91, 8.59, 10.17], [5.82, 10.03, 2.31], [7.85, 9.32, 7.58], [8.64, 3.58, 5.47], [0.68, 3.78, 5.97], [6.31, 0.33, 6.48], [4.56, 9.28, 5.1], [3.45, 6.93, 5.41], [1.08, 3.49, 9.14], [7.21, 2.68, 3.24], [1.05, 5.06, 0.98], [7.43, 8.61, 5.09], [4.42, 2.08, 5.33], [10.5, 1.87, 4.37], [4.68, 1.84, 2.44], [7.13, 4.79, 2.04], [9.01, 6.13, 0.24], [9.95, 3.22, 0.61], [1.55, 5.79, 3.89], [5.03, 6.18, 0.33], [3.62, 10.35, 7.63], [3.22, 3.27, 7.35], [8.01, 6.48, 6.68], [4.31, 4.47, 2.44], [2.22, 9.31, 9.86], [3.3, 4.43, 4.99], [3.55, 10.84, 0.83], [8.79, 9.22, 2.28], [0.21, 9.54, 8.24], [4.53, 1.69, 9.13], [7.52, 1.87, 9.06]], "Ta": [[0.23, 10.3, 6.6], [7.81, 4.37, 3.96], [9.01, 7.36, 5.39], [9.07, 7.98, 0.87], [6.08, 1.28, 8.16], [2.75, 2.81, 9.27], [4.68, 3.77, 6.21], [3.48, 8.86, 6.55], [1.23, 7.7, 9.39], [2.78, 1.34, 1.85], [0.26, 5.58, 2.57], [5.93, 3.07, 1.79], [3.64, 5.94, 3.62], [10.14, 2.62, 6.32], [6.99, 5.58, 0.2], [7.94, 10.31, 5.94], [8.64, 2.09, 10.71]], "Y": [[4.98, 8.12, 1.52], [10.37, 4.71, 9.87], [5.06, 0.3, 4.22], [4.38, 6.59, 9.0], [7.52, 4.61, 7.84], [0.47, 10.67, 10.39], [5.87, 7.07, 5.61], [1.59, 5.81, 6.31], [2.14, 2.31, 4.96]], "Zr": [[7.62, 10.81, 2.26], [3.86, 10.49, 9.72], [6.82, 8.68, 9.15], [3.27, 5.01, 0.65], [10.63, 2.25, 2.44]]}}, "density": {"method": "The volume that VASP's r²SCAN+rVV10 gave after the learned potential's quench.", "known_error": "It was 4% from the measured density (root mean square) in 45 oxide glasses and dense films.", "g_per_cm3": 6.93}, "thermal_conductivity": {"method": "Calculated by the harmonic theory of Allen and Feldman, in r²SCAN+rVV10 without spin, by our plane-wave PAW DFT code. That relaxed the cell's atoms again at its volume, to 0.003 eV/Å, and found its force constants by perturbation theory, at 500 eV and Γ. They were interpolated to 4×4×4 wavevectors, with the long-ranged forces of the Born charges. A mode's diffusivity sums its couplings to the others by the heat flux, and we gave that sum's delta function a Gaussian's standard deviation of 1.1 meV, which is four spacings of the lower half of the modes. The modes have Bose–Einstein statistics, and the structure is frozen at every temperature. Anharmonicity, the long free paths of sound waves, any electrons' heat and a film's interfaces are left out.", "known_error": "It usually reads low, and it failed its check on films. For about 55 bulk oxide glasses at room temperature, it gave a median 0.8 of the measured value, and 0.65 to 1.1 for eight in ten. About a quarter of those were measured as diffusivities, which we multiplied by our own heat capacities. For 19 oxide and nitride films the median was 0.8 too, but that range was 0.5 to 1.6, and it predicted the changes between one laboratory's films no better than assuming none. In–Zn and In–Ga–Zn oxides read 0.45 to 0.75, and no oxide of Hf or Zr could be checked. Other temperatures are nearly unchecked, and the cold values can be much lower still, as Si₃N₄'s was at 100 K.", "at_300_k_w_per_m_k": 0.781, "along_x_y_and_z_at_300_k_w_per_m_k": [0.793, 0.781, 0.768], "by_temperature_w_per_m_k": {"100 K": 0.402, "150 K": 0.547, "200 K": 0.651, "250 K": 0.727, "300 K": 0.781, "400 K": 0.85, "500 K": 0.889, "600 K": 0.913}}, "dielectric_response": {"method": "Perturbation theory in r²SCAN+rVV10 by our DFT code, on a shifted 2×2×2 mesh, with the ions' part from the harmonic modes at Γ. One soft mode can dominate that part in a cell.", "known_error": "These weren't themselves checked against measurements. In 356 oxide cells both constants were a median 2% above those of a method in VASP, whose static constant erred by about 25% against measured oxides. That one was 1.6 to 1.8 times too high for five of nine films with much La or Zr, and only 0.4 to 0.6 of the four highest measured constants, those of Nb₂O₅, SrTa₂O₆, LaLuO₃ and a bismuth borate.", "electronic_dielectric_constant": 4.3, "static_dielectric_constant": 22.7, "mean_born_charges_e": {"O": -2.48, "Ta": 5.97, "Y": 4.05, "Zr": 5.19}}, "run_times": ["r²SCAN+rVV10 relaxation, perturbation theory with a field and Allen–Feldman sums in our DFT code (97 atoms): 547 s on 16 vCPUs (AMD EPYC)."]}